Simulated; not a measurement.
{"formula": "MgNi4Sn5", "space_group": "C2/m", "property": "orbital make-up of the electronic states", "method": {"name": "r²SCAN, with Löwdin's projections of the states", "program": "our DFT code", "known_error": "In our tests on 61 crystals, our DFT code and VASP agreed within 0.05 eV on a centre and 1 point on a share nine times in ten, but another choice of orbitals often changes a share by 10 to 60% of itself, and typically moves a centre by 0.1 eV, or by 0.3 for an early metal's d and 0.7 for a metal's p."}, "notes": ["Our DFT code projects the states on free atoms' orbitals, made orthogonal by Löwdin's method, and our own script averages over energy, so counts and shares are approximate.", "A shell's centre is the mean energy of the middle 80% of its filled states, over all its element's atoms, and its marks are the means around their 10% and 90% points. Its count includes its share of the bonds, so a formally empty shell has one too.", "Energies are from the Fermi level, and states are counted down to −12 eV, or −17 for Sn 5s and Sn 5p. A shell may have gaps between its marks, so its centre is a mean and needn't be a level. Weight in a distant band can pull a mark far out, and the centre too.", "Densities of states are of both spins, and are converged to about 5%, except beside narrow peaks and in dips. Those at the Fermi level are averaged over about 0.1 eV, so beside a steep edge they take in its tail.", "The rest of the states lies in shells that aren't named, such as most elements' outer s, or in no orbital, as between the atoms. Most metals' empty p shells aren't projected on, so their neighbours' counts and shares take in part of that weight.", "These states are calculated without spin–orbit coupling, which would split Sn 5p.", "The remaining notes are on the crystal's structure and ground state.", "r²SCAN puts grey tin, the reference for Sn, about 0.1 eV per atom too far below white tin, the metal (against the real difference in Mehl et al., arXiv:2010.07168). So a metal's formation energy can be about 0.1 eV too high for each Sn atom, as our fit to measured intermetallics also finds, with a wide scatter. That changes its energy above the hull only where elemental Sn is a competing phase."], "structure": {"cell": {"a": 12.906, "b": 4.391, "c": 6.294, "beta": 91.61}, "sites": [["Mg", "2a", 0, 0, 0], ["Ni", "4i", 0.1658, 0, 0.752], ["Ni", "4i", 0.4924, 0, 0.2535], ["Sn", "2c", 0, 0, 0.5], ["Sn", "4i", 0.3313, 0, 0.5094], ["Sn", "4i", 0.3363, 0, 0.9892]], "relaxed_in": "r²SCAN", "starting_structure": "a calculated one from the Alexandria database"}, "values": {"filled_shells": {"Ni 3d": {"electrons_per_atom": 9.0, "centre_eV": -2.22, "lower_mark_eV": -3.6, "upper_mark_eV": -1.2}, "Sn 5s": {"electrons_per_atom": 1.5, "centre_eV": -8.2, "lower_mark_eV": -11.0, "upper_mark_eV": -3.1}, "Sn 5p": {"electrons_per_atom": 2.9, "centre_eV": -4.19, "lower_mark_eV": -8.5, "upper_mark_eV": -1.3}}, "states_at_the_fermi_level_per_eV_per_atom": 0.36, "mean_states_per_eV_per_atom_in_ranges_from_the_fermi_level": {"−1.5 to 0 eV": 0.53, "−0.3 to 0 eV": 0.37, "0 to 0.3 eV": 0.35, "0 to 1.5 eV": 0.4}, "shares_at_the_fermi_level_percent": {"Ni 3d": 44, "Sn 5p": 33, "Sn 5s": 16, "the rest": 8}, "states_at_the_fermi_level_per_eV_per_atom_of_its_element": {"Ni 3d": 0.4, "Sn 5s": 0.11, "Sn 5p": 0.23}}, "ground_state": {"method": "r²SCAN", "program": "our DFT code", "energy_above_hull_meV_per_atom": 94, "magnetic_order": "none"}, "notes_on_the_results": {"notes": ["Within 1.5 eV of the Fermi level the density of states, per eV and atom and averaged over about 0.1 eV, is highest (1.24) at the lower end of that range. Within 1.5 eV of the Fermi level it is lowest (0.32) at −0.40 eV."]}, "run_times": {"this_property": ["Our DFT code, r²SCAN single point with density of states (10 atoms, 486 k-points, 2,816-point k-mesh for the density of states): 2.2 min on 16 vCPUs (Intel Xeon)."]}}